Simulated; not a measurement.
{"series": "N in place of Ge at the dislocations of Ge", "what_changes": "the dislocation", "about": "These values are gathered from the members' own records, and the series may have further members that aren't given here. A pair of members is compared in the methods that have both. The methods disagree on it if two put it in opposite orders, each by more than any stated margin, and it's otherwise too close to tell if one is within that margin. Signs are counted likewise. A percentage is null where the mean size is within the margin. Agreement between methods doesn't show that they're right.", "quantities": [{"quantity": "the binding energy at the best place found, with the Fermi level at mid-gap unless a note says otherwise, in eV (positive for attraction)", "methods_and_checks": ["Plane-wave PAW DFT, on periodic arrays of dislocations 1 to 4 nm apart. r²SCAN relaxed the structures, and the other methods are single points. This kind of calculation missed its small check against measurements. In Si, r²SCAN binds neutral O 44% and neutral B 90% more strongly than measured, and neutral Au 53% more weakly, though measurements average over sites. A weaker check of sites, mostly against images of nitride alloys, passed with 9 of 10: in eight cases in GaN, AlN and diamond (four from one experiment) r²SCAN puts the solute on the observed side of the core, as its size alone would, and in GaN it picks the dislocation that gathers more Al, but not the one that gathers more Mg. Binding energies in other hosts, and the charge levels, are unchecked."], "members": [{"member": "30° Shockley partial", "note": "Its charge is −1 at the core and −1 in the perfect crystal. Its record lists doubts.", "r²SCAN": 1.18, "HSE06": 1.23, "dielectric-dependent r²SCAN hybrid": 1.2}, {"member": "90° Shockley partial (double period)", "note": "Its charge is −1 at the core and −1 in the perfect crystal. Its record lists doubts.", "r²SCAN": 1.28, "HSE06": 1.35, "dielectric-dependent r²SCAN hybrid": 1.32}, {"member": "90° Shockley partial (single period)", "note": "Its charge is −1 at the core and −1 in the perfect crystal. Its record lists doubts.", "r²SCAN": 1.38, "HSE06": 1.39, "dielectric-dependent r²SCAN hybrid": 1.39}, {"member": "Lomer edge dislocation", "note": "Its charge is +1 at the core and +1 in the perfect crystal. Its Fermi level is 12% of the way up the gap. In r²SCAN the clean cell would itself take up charge at that Fermi level, so the neutral line isn't the true reference there. Its record lists other doubts.", "r²SCAN": 2.02, "HSE06": 2.14, "dielectric-dependent r²SCAN hybrid": 2.08}, {"member": "perfect screw dislocation (glide set)", "note": "Its charge is −1 at the core and −1 in the perfect crystal. Its Fermi level is 48% of the way up the gap. In r²SCAN the clean cell would itself take up charge at that Fermi level, so the neutral line isn't the true reference there. Its record lists other doubts.", "r²SCAN": 1.61, "HSE06": 1.67, "dielectric-dependent r²SCAN hybrid": 1.65}], "agreement": {"margin": 0.03, "all methods": {"on_each_member's_sign": {"agree": 5, "disagree": 0}, "on_each_pair's_order": {"agree": 10, "disagree": 0}}, "HSE06 against r²SCAN": {"on_each_member's_sign": {"agree": 5, "disagree": 0}, "on_each_pair's_order": {"agree": 10, "disagree": 0}, "mean_difference": 0.062, "mean_absolute_difference_as_percent_of_the_mean_size": 4.1, "mean_absolute_difference_in_changes_between_members_as_percent_of_their_mean_size": 11.9}, "dielectric-dependent r²SCAN hybrid against r²SCAN": {"on_each_member's_sign": {"agree": 5, "disagree": 0}, "on_each_pair's_order": {"agree": 10, "disagree": 0}, "mean_difference": 0.034, "mean_absolute_difference_as_percent_of_the_mean_size": 2.3, "mean_absolute_difference_in_changes_between_members_as_percent_of_their_mean_size": 6.0}}}]}